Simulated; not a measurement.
{"formula": "Zn2Fe3RhO8", "space_group": "R-3m", "property": "surface energy and band edges", "of": {"face": "(0 0 0 1)", "terminations": ["Rh, with Zn at 0.58 Å beneath it as cut", "Zn, with 3 O at 0.70 Å beneath it as cut"]}, "method": {"name": "r²SCAN+U (U = 2.5 eV on Fe) on a slab, with HSE06 for the band edges that are marked so", "program": "dft"}, "notes": ["The cut breaks 9.7 Rh–O (2.05 Å) and 6.4 Zn–O (1.95 Å) bonds per nm², for the two new faces together.", "The slab's two sides differ, so its energy and stress are their means, and any pair of numbers is in the order of the terminations.", "With a U, the d or f electrons at a face may have several states, and no other was sought.", "The slab is bare and stoichiometric. A learned potential (PET-OMat) chose its cut and starting positions, from which r²SCAN+U relaxed it, with its middle held.", "The remaining notes are on the crystal's structure and ground state.", "In our tests on oxides, the gap in r²SCAN with a U missed measured ones by 0.5 eV on average, and was about as often too wide as too narrow.", "r²SCAN+U can choose the wrong magnetic order, or give one to a crystal that really has none."], "caution": "Some of these results are doubtful; see the notes after them.", "values": {"mean_surface_energy_J_per_m2": null, "ionisation_energy_eV": null, "electron_affinity_eV": null}, "structure": {"cell": {"a": 5.986, "c": 14.63}, "sites": [["Zn", "6c", 0, 0, 0.373], ["Fe", "9d", 0.5, 0, 0.5], ["Rh", "3a", 0, 0, 0], ["O", "6c", 0, 0, 0.2395], ["O", "18h", 0.155, 0.845, 0.0874]], "relaxed_in": "r²SCAN+U (U = 2.5 eV on Fe)", "starting_structure": "a guess, made by putting other elements into another crystal's structure, and relaxing or resizing it with learned potentials", "slab": {"atoms": 84, "thickness_A": 29.3, "surface_cell": {"a": 5.99, "b": 5.99, "gamma": 120.0}}}, "ground_state": {"method": "r²SCAN+U", "program": "dft", "energy_above_hull_meV_per_atom": 0, "magnetic_order": "antiferromagnetic"}, "notes_on_the_results": {"notes": ["Those differ slightly, which adds to the error of any difference between the runs, and can by itself fail a check.", "The slab, or the cell that it's set against, may not have kept the crystal's state of spins and orbitals, since the slab has under a quarter of that cell's gap. So its figures are unreliable, and none is given as a value."], "on_the_method": {"known_error": "None applies, since it gives no value."}}, "run_times": {"this_property": ["The learned potential PET-OMat, first guess at the structure, which DFT may not use (28 atoms): 15 s on 4 vCPUs (AMD EPYC).", "The learned potential PET-OMat, screening and relaxations of candidate slabs, 4 runs: from 52 s (at most 96 atoms, 1 face) to 11 min (at most 200 atoms, 8 faces) on 16 vCPUs (AMD EPYC), summing to 18 min.", "r²SCAN+U single point, 17 runs (spin-polarised): from 39 s (28 atoms, 120 k-points) to 39 min (140 atoms, 50 k-points, cell with vacuum) on 16 vCPUs (AMD EPYC), summing to 2.2 h.", "r²SCAN+U single point, 3 runs (28 atoms, spin-polarised): from 48 s to 68 s (both of those: 48 k-points) on 4 vCPUs (AMD EPYC), summing to 2.9 min.", "r²SCAN+U single point, 3 runs (140 atoms, spin-polarised, cell with vacuum): from 17 min (60 k-points) to 31 min (50 k-points) on 32 vCPUs (AMD EPYC), summing to 69 min.", "r²SCAN+U relaxation in a fixed cell, 5 runs (spin-polarised, cell with vacuum): from 51 s (56 atoms, 9 k-points, 5 steps) to 6.5 min (84 atoms, 28 k-points, 3 steps) on 16 vCPUs (AMD EPYC), summing to 19 min.", "r²SCAN+U relaxation in a fixed cell (140 atoms, 28 k-points, spin-polarised, cell with vacuum, 4 steps): 9.4 min on 32 vCPUs (AMD EPYC).", "r²SCAN+U single point with band energies (140 atoms, 15 k-points, bands at 18 k-points, spin-polarised, cell with vacuum): 12 min on 16 vCPUs (AMD EPYC).", "r²SCAN+U single point with band energies (28 atoms, 36 k-points, bands at 1 k-point, spin-polarised): 24 s on 4 vCPUs (AMD EPYC).", "r²SCAN+U single point with band energies (140 atoms, 60 k-points, bands at 18 k-points, spin-polarised, cell with vacuum): 24 min on 32 vCPUs (AMD EPYC).", "HSE06 single point with band energies (28 atoms, 36 k-points, bands at 2 k-points, spin-polarised): 79 s on 16 vCPUs (AMD EPYC).", "HSE06 single point, 3 runs (spin-polarised, cell with vacuum): from 20 min (84 atoms, 6 k-points) to 29 min (56 atoms, 16 k-points) on 16 vCPUs (AMD EPYC), summing to 74 min.", "r²SCAN+U relaxation in a fixed cell, with its SCF unconverged (56 atoms, 49 k-points, spin-polarised, cell with vacuum): 13 min on 16 vCPUs (AMD EPYC).", "r²SCAN+U relaxation in a fixed cell (56 atoms, 49 k-points, spin-polarised, cell with vacuum, 4 steps): 34 min on 32 vCPUs (AMD EPYC).", "r²SCAN+U relaxation in a fixed cell (84 atoms, 49 k-points, spin-polarised, cell with vacuum, 5 steps): 61 min on 16 vCPUs (AMD EPYC).", "r²SCAN+U single point, 3 runs (spin-polarised, cell with vacuum): from 1.9 min (56 atoms, 16 k-points) to 31 min (84 atoms, 100 k-points) on 16 vCPUs (AMD EPYC), summing to 41 min.", "r²SCAN+U single point with band energies (84 atoms, 100 k-points, bands at 12 k-points, spin-polarised, cell with vacuum): 41 min on 16 vCPUs (AMD EPYC).", "Together these used 181 vCPU-hours.", "These runs were for 6 cuts of its faces together."]}}